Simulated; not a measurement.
{"formula": "AgSbTeO6", "space_group": "P-31c", "property": "Seebeck coefficient against doping and temperature", "of": {"carriers": "holes"}, "method": {"name": "Boltzmann equation at a constant relaxation time, on HSE06's bands with spin–orbit coupling, as our own script fitted them to its levels and r²SCAN's", "program": "The DFT code and BoltzTraP2 26.3.1", "known_error": "In our tests on 16 doped crystals with gaps under 1 eV in r²SCAN, it missed 66 measured coefficients by 20 μV/K in the median, and nine in ten by under 70. Our checks add no k-points between the lines that a note describes, so a value can occasionally be off by several times what they show, above all where many bands cross near an edge, as in a supercell."}, "notes": ["Each mass is that of one parabolic band with as many holes and the same conductivity or Seebeck coefficient.", "The values without an axis are for grains of all orientations side by side.", "While one sign of carrier conducts, the coefficient depends on how the relaxation time changes with energy, and not on its length. The second set of values has scattering in proportion to the density of states, which in doped crystals missed measurements by more, nearly always falling short, and sometimes had the wrong sign.", "Doping only moves the Fermi level in the static crystal's bands, which is crude at 10²¹ per cm³. Phonon drag and polarons are left out, and whether the crystal can be so doped or so heated isn't calculated.", "The remaining notes are on the crystal's structure and ground state.", "r²SCAN puts Cu's and Ag's filled d levels too high, so such a compound's gap is typically 0.8 to 1.5 eV too narrow, and can close."], "caution": "Some of these results are doubtful; see the notes after them.", "values": {"net_doping_per_cm3": [1e+18, 1e+19, 1e+20, 1e+21], "seebeck_coefficient_microvolt_per_K": {"300 K": [767, 569, 371, 174], "600 K": [814, 616, 418, 218], "900 K": [838, 639, 441, 241]}, "seebeck_coefficient_with_scattering_by_density_of_states_microvolt_per_K": {"300 K": [753, 555, 357, 165], "600 K": [807, 609, 410, 212], "900 K": [828, 634, 436, 236]}, "seebeck_coefficient_by_axis_microvolt_per_K": {"a": {"300 K": [766, 568, 370, 172], "600 K": [813, 615, 416, 216], "900 K": [836, 638, 439, 239]}, "c": {"300 K": [769, 570, 372, 175], "600 K": [816, 617, 419, 219], "900 K": [840, 641, 443, 243]}}, "conductivity_over_relaxation_time_1e18_per_ohm_m_s": {"300 K": [0.017, 0.17, 1.7, 16], "600 K": [0.014, 0.14, 1.4, 14], "900 K": [0.012, 0.12, 1.2, 11]}, "conductivity_over_relaxation_time_by_axis_1e18_per_ohm_m_s": {"a": {"300 K": [0.014, 0.14, 1.4, 13], "600 K": [0.011, 0.11, 1.1, 11], "900 K": [0.0096, 0.096, 0.96, 9.2]}, "c": {"300 K": [0.023, 0.23, 2.3, 22], "600 K": [0.019, 0.19, 1.9, 19], "900 K": [0.016, 0.16, 1.6, 16]}}, "fermi_level_below_the_valence_band_top_eV": {"300 K": [-0.17, -0.11, -0.05, 0.02], "600 K": [-0.39, -0.27, -0.15, -0.02], "900 K": [-0.62, -0.44, -0.26, -0.08]}, "conductivity_mass_in_electron_masses": {"300 K": [1.7, 1.7, 1.7, 1.7], "600 K": [2.0, 2.0, 2.0, 2.1], "900 K": [2.4, 2.4, 2.4, 2.5]}, "seebeck_mass_in_electron_masses": {"300 K": [8.3, 8.3, 8.3, 7.6], "600 K": [6.0, 6.0, 6.0, 5.6], "900 K": [4.8, 4.8, 4.8, 4.5]}, "highest_power_factor_over_relaxation_time_1e10_W_per_m_K2_s": {"300 K": 49, "600 K": 64, "900 K": 66}, "doping_at_that_power_factor_per_cm3": {"300 K": 1e+21, "600 K": 1e+21, "900 K": 1e+21}, "seebeck_coefficient_at_that_power_factor_microvolt_per_K": {"300 K": 174, "600 K": 218, "900 K": 241}, "gap_of_these_bands_eV": 1.85}, "structure": {"cell": {"a": 5.25, "c": 10.4}, "sites": [["Ag", "2b", 0, 0, 0], ["Sb", "2c", "1/3", "2/3", 0.25], ["Te", "2d", "2/3", "1/3", 0.25], ["O", "12i", 0.0082, 0.3812, 0.6455]], "relaxed_in": "r²SCAN", "starting_structure": "a calculated one from the Alexandria database"}, "ground_state": {"method": "r²SCAN", "program": "dft", "energy_above_hull_meV_per_atom": 0, "magnetic_order": "none"}, "notes_on_the_results": {"notes": ["The bands are r²SCAN's, corrected by a fit to HSE06's own levels at 38 k-points. Near the edges the fit misses a point that is left out of it by about 2 meV, on average.", "The bands have a gap of 1.85 eV, against a gap of 0.66 eV in r²SCAN with spin–orbit coupling.", "Within 0.3 eV of their top, the valence bands have maxima at Γ (one valley, shared by 2 bands), at a point near k = (0.39, −0.04, 0.11) (6 valleys, 0.18 eV lower) and at A (one valley, 0.29 eV lower). Here k is in the reciprocal axes of the conventional cell. Valleys with a barrier of under 15 meV between them count as one. Where two bands cross, the interpolation can make the crossing look like a valley.", "The sums count the calculated bands' states within 1.2 eV of the band edges, with BoltzTraP2's limit on the Fermi function's argument (fd._FD_XMAX) set to 60. For the second set, our script finds the mean squared velocity at each energy in bins of 0.005 meV, on up to eight randomly shifted k-meshes.", "BoltzTraP2 interpolated the bands from 337 k-points that symmetry leaves distinct, and misses further points near the edges by about 2 meV. The crystal's lattice planes lie up to 10.4 Å apart, so each k-point near a band edge was put on a line of 16 across the zone, at right angles to those planes. As a check, the sums were repeated with lines of half as many, and with a Fourier series that is smoother from one line to the next, each time with other random shifts. That changes the given tables of Seebeck coefficients and conductivities by 4% or less, with a coefficient's size taken as at least 86 μV/K and at most 500.", "The highest power factor is sought among the dopings of 10¹⁷ to 10²¹ per cm³ that give the coefficient the carriers' own sign, and leave the Fermi level within 0.5 eV of the gap. At 300, 600 and 900 K it is still rising at one of those limits."]}, "run_times": {"this_property": ["r²SCAN+SOC single point with band energies, 6 runs (18 atoms, 75 k-points): from 10 s (bands at 6 k-points) to 27 s (bands at 49 k-points) on 16 vCPUs, summing to 1.8 min.", "Gaussian-process model of a hybrid's correction to the bands, 3 runs: 1 to 2 s each on 4 vCPUs (Intel Xeon), summing to 4 s.", "HSE06+SOC single point with band energies, 5 runs (18 atoms, 32 k-points, bands at 6 k-points, light settings): 85 s to 2.0 min each on 32 vCPUs (AMD EPYC), summing to 8.4 min.", "r²SCAN+SOC single point with band energies, 3 runs (18 atoms, 75 k-points): from 60 s (bands at 70 k-points) to 63 s (bands at 69 k-points) on 16 vCPUs (Intel Xeon), summing to 3.1 min.", "BoltzTraP2, band interpolation and Boltzmann transport, 3 runs (18 atoms, 8 bands): from 14 s (181 irreducible k-points) to 16 s (337 irreducible k-points) on 4 vCPUs (AMD EPYC), summing to 44 s.", "BoltzTraP2, band interpolation and search for valleys (18 atoms, 8 bands, 135 irreducible k-points): 3 s on 4 vCPUs (AMD EPYC).", "Together these used 5.8 vCPU-hours."]}}